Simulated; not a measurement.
{"formula": "YFeGa3", "space_group": "Pm-3m", "property": "electric field gradients and quadrupole couplings", "method": {"name": "r²SCAN", "program": "dft", "known_error": "In our tests on 74 crystals, none a known magnet or with a U, 83 quadrupole couplings lay typically 10% from the measured ones, but small ones can be far off, and in four salts with nearly degenerate d orbitals Fe's Mössbauer splittings were mostly 1.6 to 3 times too large."}, "notes": ["The gradients are those of the magnetic state, whose order, uneven filling of the orbitals or slight distortion can give a site a gradient or an asymmetry that the structure's symmetry forbids. An NQR line leaves out the hyperfine field of that order, which would split it.", "The remaining notes are on the crystal's structure and ground state.", "r²SCAN puts the magnetic metals Cr, Fe and Co too low in energy beside many of their compounds, so one that has been made can seem unstable, most of all where that element is among its competing phases.", "r²SCAN can give a metal moments that are too large, or that the real one lacks, and can choose the wrong order."], "caution": "Some of these results are doubtful; see the notes after them.", "values": {"sites": null}, "structure": {"cell": {"a": 6.371}, "sites": [["Y", "3c", 0, 0.5, 0.5], ["Fe", "3d", 0.5, 0, 0], ["Ga", "1b", 0.5, 0.5, 0.5], ["Ga", "8g", 0.2067, 0.2067, 0.2067]], "relaxed_in": "r²SCAN", "starting_structure": "a guess, made by putting other elements into another crystal's structure, and relaxing or resizing it with learned potentials"}, "ground_state": {"method": "r²SCAN", "program": "dft", "energy_above_hull_meV_per_atom": 100, "magnetic_order": "antiferromagnetic"}, "notes_on_the_results": {"notes": ["The gradients are for atoms at rest. Vzz is the tensor's principal value of largest size, in 10²¹ V/m², and η its asymmetry. C_Q is the size of eQVzz/h, for ⁶⁹Ga, which has spin 3/2 and Q = +171 mb (Stone, IAEA, INDC(NDS)-0833, 2021). A site's number counts its element's sites in the structure's order. None is given as a value, since a gradient at Ga didn't settle.", "The gradient at Ga1 didn't settle, since its Vzz of about −0.24 changes by 0.06 on a coarser mesh of k-points.", "At Ga2, Vzz = +7.77 along ⟨111⟩ and η = 0.08, so ⁶⁹Ga has C_Q = 32.1 MHz and its NQR line at 16.1 MHz.", "By Löwdin's projections, Ga2's p orbital along the axis of Vzz holds 0.66 electrons, and the two across it 0.82 each on average. These counts move charge from anions to cations, so they compare only between sites with like neighbours, and to about 0.03 electron. In our tests an imbalance of under 0.2 electron followed the gradient poorly.", "Vzz at other sites: Y +7.79, Fe +1.60 to +3.09.", "The structure's symmetry would allow no gradient at Ga1, but the magnetic order, or a distortion too slight to be shown, breaks that symmetry.", "At another element's site that isn't called unsure, a coarser mesh of k-points may change the gradient by up to a quarter, or by 0.04 × 10²¹ V/m² where it is small.", "The remaining notes are on the crystal's structure and ground state.", "A non-collinear magnetic order, of which none was calculated, is likely to be lower.", "In its magnetic order, a distortion shifts atoms by up to 0.05 Å, which is averaged out in the structure that is given."]}, "run_times": {"this_property": ["r²SCAN single point with electric field gradients, 2 runs (30 atoms, spin-polarised): 1.8 min (192 k-points) and 2.2 min (100 k-points) on 16 vCPUs (Intel Xeon).", "r²SCAN single point (30 atoms, 216 k-points, spin-polarised): 2.5 min on 16 vCPUs (Intel Xeon).", "Together these used 1.7 vCPU-hours."]}}